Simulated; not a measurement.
{"subject": "Diffusion of one P adatom on Fe(110)", "series": ["Adatoms on Fe(110), in which the adatom changes", "P adatoms on metals' bcc (110) faces, in which the substrate's metal changes"], "substrate": "The cell has Fe₆₄ and one adatom, in 9.91 × 9.91 Å at 109°, and is 21.6 Å high. It was cut from the bcc crystal (a = 2.861 Å in RPBE), with close-packed rows along x, and its lowest 32 atoms are held. In RPBE the slab's moments of over 0.3 μB are all parallel. The clean slab was relaxed in each semilocal method, also from one random shake, which found nothing lower by over 0.02 eV. No other reconstruction was tried, whatever the real face does.", "method": {"RPBE": "Plane-wave PAW in the DFT code, with a cutoff of 420 eV (the middle of a smooth one), 3 × 3 k-points centred on Γ, Gaussian smearing of 0.15 eV extrapolated to zero, and a dipole correction. Spin is collinear, with a free moment. Each site and saddle is converged to 0.03 eV/Å on DFT's own forces, and each saddle's DFT curvature along its path is negative or nearly zero, unless a doubt says otherwise. Forces had an SCF tolerance of 1e-6 eV an atom, which is looser than the default. Each energy had the default, and the program's search for lower electronic states. In a magnetic slab that search keeps the order of the slab's moments.", "r²SCAN+rVV10": "Converged in the same way at its own lattice constant (-0.2%), with a cutoff of 510 eV. Its points began at RPBE's, and it had no search of its own for other sites or paths.", "search": "The learned potential PET-OMat-S v1.0.0, corrected to this case's 9 RPBE points, proposed the structures. From 6 unlike places it found 1 site and traced 2 paths between sites. Exchange with the surface's atoms isn't covered. Every energy here is DFT's, but which sites a saddle joins, and the stability of each point in other directions, rest on that corrected potential.", "left_out": "The energies have no zero-point or thermal part, and no spin–orbit coupling. The cell is neutral, and the surface has no defects but those named."}, "known_errors": ["Against 87 measured barriers on flat faces, mostly of metals, r²SCAN+rVV10's median error is 26% (0.08 eV), more often too high than too low, which misses our mark of 20%. Between cases that share an adatom or a substrate and differ by over 0.1 eV, it has the right order in 169 of 186 pairs, with a mean error of 47% of the mean difference. The measurements have errors too, and those of different laboratories sometimes differ severalfold. On the 67 that all three have, the median errors are 25% in r²SCAN+rVV10, 26% in PBEsol and 19% in RPBE.", "Against 26 measured adsorption energies of metal atoms, nearly all on metals, r²SCAN+rVV10's median error is 26% (0.53 eV; always guessing the measured median gives 15%), and it binds too strongly in 21. That misses our mark of 10%.", "A harder search from other starts, begun on another potential, was made for 24 random cases of this sort. It changed none of 31 barriers by over 0.03 eV, and 2 more had a value in only one of the searches. Rearranged structures are only met by chance, and it met one over 0.1 eV below the usual search's lowest in 1 of those cases. In one its lowest site was 1.6 eV (20%) higher.", "In 15 random cases on flat metals, two more layers with a finer k-mesh and more vacuum changed barriers by a mean of 0.01 eV (2% of their mean size) and at most 0.03 eV, and adsorption energies by a mean of 0.04 eV (1% or less of their mean size) and at most 0.14 eV. In 1 case the larger cell gave no barrier. In one more the two cells' lowest sites were unlike structures, 2.8 eV apart.", "In 11 random cases on flat metals, a wider cell changed barriers by a mean of 0.01 eV (3% of their mean size) and at most 0.07 eV, and adsorption energies by a mean of 0.04 eV (1% of their mean size) and at most 0.11 eV. In one more the two cells' lowest sites were unlike structures, 1.1 eV apart."], "meanings": "An adsorption energy is from the clean slab and the free atom, and is negative where the atom binds. A barrier for hopping is the highest saddle on the lowest route that was found from the adatom's lowest site to a copy of it, less that site's energy. A structure counts as rearranged, and not as a site, if an atom of the slab has left its place, or if the adatom lies over 2 Å below where it would touch the slab from above (by covalent radii).", "energies_eV": {"barrier for hopping, in the easiest direction": {"RPBE": 0.481, "r²SCAN+rVV10": 0.504}, "adsorption energy": {"RPBE": -5.005, "r²SCAN+rVV10": -5.53}}, "rates_per_second": {"about": "At 25, 100, 250 and 400 °C, for crossing one copy of that saddle from the site that its barrier counts from, by transition-state theory with no tunnelling or recrossing. Every method takes RPBE's prefactors, which treat the adatom alone, on a held slab, as a quantum harmonic oscillator. The prefactors haven't been checked against measurements, and an error of 0.1 eV in a barrier changes a rate 49-fold at 25 °C and 5.6-fold at 400 °C.", "hopping, in the easiest direction": {"prefactor": "4.4e12, 4.4e12, 4.3e12, 4.3e12 (from vibrations of 4.2, 7.8 and 9.5 THz at the site, and 6.9 and 10.3 THz across the saddle)", "RPBE": "3.3e4, 1.4e6, 1.0e8, 1.1e9", "r²SCAN+rVV10": "1.3e4, 6.8e5, 6.1e7, 7.3e8"}}, "routes_in_RPBE": {"barrier for hopping, in the easiest direction": "Routes of this height span the whole plane. On the corrected potential one of them has 1 move, of 2.5 Å, and advances by (-0.8, 2.3) Å."}, "sites_and_saddles_in_RPBE": {"lowest site": {"place": "a long bridge (the lattice's own site)", "nearest_neighbours_A": "2 Fe at 2.19, 2 Fe at 2.45", "height_over_the_clean_slab's_outermost_atom_A": 1.51, "most_displaced_atom_of_the_slab": "Fe, by 0.13 Å", "adatom's_Bader_charge_e": -0.54, "adatom's_Hirshfeld_moment_muB_along_the_top_layer's": -0.07, "change_in_the_work_function_eV": 0.11, "atoms_around_the_adatom_A": "P 0.00 0.00 0.00; Fe -0.89 -1.27 -1.55; Fe 0.89 1.26 -1.55; Fe -1.61 1.14 -1.45; Fe 1.61 -1.14 -1.45; Fe 0.00 0.00 -3.54; Fe 0.00 3.53 -1.51; Fe -3.32 -1.18 -1.51; Fe 0.00 -3.53 -1.51; Fe 3.32 1.18 -1.52"}, "saddle of the hop": {"energy_over_the_lowest_site_eV": 0.481, "place": "a short bridge", "nearest_neighbours_A": "2 Fe at 2.16", "height_over_the_clean_slab's_outermost_atom_A": 1.61, "most_displaced_atom_of_the_slab": "Fe, by 0.13 Å", "adatom's_Bader_charge_e": -0.47, "adatom's_Hirshfeld_moment_muB_along_the_top_layer's": -0.1, "change_in_the_work_function_eV": 0.1, "adatom's_rough_share_of_the_motion_along_the_path": 0.96, "atoms_around_the_adatom_A": "P 0.00 0.00 0.00; Fe -1.33 0.02 -1.70; Fe 1.33 -0.02 -1.70; Fe 0.41 2.25 -1.52; Fe -0.41 -2.25 -1.52; Fe -2.09 2.34 -1.62; Fe 2.09 -2.34 -1.62; Fe -0.41 1.17 -3.65; Fe 0.41 -1.17 -3.65; Fe 2.89 2.31 -1.63; Fe -2.88 -2.32 -1.63; Fe -3.73 0.02 -1.62; Fe 3.73 -0.02 -1.62"}}, "clean_surface": {"work_function_eV": {"RPBE": 4.62, "r²SCAN+rVV10": 4.99}, "top_layer's_d_band_centre_from_the_Fermi_level_eV": {"RPBE": {"Fe": -0.7}}, "largest_Hirshfeld_moment_of_an_atom_muB": {"RPBE": 2.73, "r²SCAN+rVV10": 2.88}}, "free_atom": {"moment_muB": {"RPBE": 3.0, "r²SCAN+rVV10": 3.0}}, "run_times": ["r²SCAN+rVV10 relaxation of a bulk metal in the DFT code (1 atoms): 10 s on 8 vCPUs (AMD EPYC).", "r²SCAN+rVV10 relaxation of a clean slab (64 atoms): 313 s on 16 vCPUs (AMD EPYC).", "RPBE relaxation of a bulk metal in the DFT code (1 atoms): 7 s on 8 vCPUs (AMD EPYC).", "RPBE relaxation of a clean slab, 2 runs (64 atoms): 170 to 349 s each on 16 vCPUs (Intel Xeon).", "search for sites and paths on the learned potential PET-OMat-S v1.0.0 (65 atoms): 76 s on 8 vCPUs (AMD EPYC).", "RPBE single points that steer the search in the DFT code, 2 runs (65 atoms): 13 s each on one H100.", "search for sites and paths on the learned potential PET-OMat-S v1.0.0, corrected to the DFT points so far, 2 runs (65 atoms): 100 to 122 s each on 8 vCPUs (AMD EPYC, Intel Xeon).", "RPBE points that settle a minimum, and its search for lower states, in the DFT code (65 atoms): 42 s on one H100.", "RPBE points that settle a saddle, and its search for lower states, in the DFT code (65 atoms): 38 s on one H100.", "RPBE single point of a clean slab, with the search for lower states, in the DFT code (64 atoms): 142 s on 16 vCPUs (AMD EPYC).", "RPBE states of a free atom in the DFT code (1 atoms): 13 s on 8 vCPUs (AMD EPYC).", "RPBE single points for the adatom's vibrations in the DFT code, 2 runs (65 atoms): 23 to 24 s each on one H100.", "r²SCAN+rVV10 single point of a clean slab, with the search for lower states, in the DFT code (64 atoms): 958 s on 16 vCPUs (Intel Xeon).", "r²SCAN+rVV10 states of a free atom in the DFT code (1 atoms): 63 s on 8 vCPUs (AMD EPYC).", "r²SCAN+rVV10 points that settle a minimum, and its search for lower states, in the DFT code (65 atoms): 40 s on one H100.", "r²SCAN+rVV10 points that settle a saddle, and its search for lower states, in the DFT code (65 atoms): 44 s on one H100."]}